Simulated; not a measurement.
{"formula": "HfTiGe2O8", "space_group": "I-4m2", "property": "refractive index and optical absorption", "method": {"name": "r²SCAN by independent particles, moved to HSE06's gap, without excitons, local fields, phonons or spin–orbit coupling", "program": "dft", "known_error": "In our tests on 54 crystals with direct gaps over 1.2 eV, it missed the refractive index measured below the gap by 3% on average, while Abbe numbers were about a quarter too high, and absorption near the edge was often only half the measured."}, "notes": ["The onsets share the error of HSE06's gap. In our tests on 35 oxides of early transition metals to which it gave over 4 eV, HSE06's gap was always wider than the measured one, mostly an edge of absorption, by 1.0 eV on average.", "The remaining notes are on the crystal's structure and ground state.", "In a wide-gap oxide of Ti, V, Nb, Ta, Mo or W, the gap in r²SCAN is typically 0 to 15% below the measured edge of absorption, by our tests."], "structure": {"cell": {"a": 6.525, "c": 6.232}, "sites": [["Hf", "2a", 0, 0, 0], ["Ti", "2c", 0, 0.5, 0.25], ["Ge", "2b", 0, 0, 0.5], ["Ge", "2d", 0, 0.5, 0.75], ["O", "8i", 0.1947, 0, 0.693], ["O", "8i", 0.3138, 0, 0.0522]], "relaxed_in": "r²SCAN", "starting_structure": "a calculated one from the Alexandria database"}, "values": {"refractive_index_at_long_wavelengths": 2.07, "electronic_permittivity": 4.28, "refractive_index_at_589_nm": 2.12, "refractive_index_at_589_nm_by_polarisation": {"across c": 2.09, "along c": 2.18}, "birefringence_at_long_wavelengths": 0.08, "birefringence_at_589_nm": 0.082, "abbe_number": 28, "onset_of_direct_absorption_at_1_per_μm_eV": 4.71, "onset_above_band_gap_eV": 0.21, "onset_of_direct_absorption_at_10_per_μm_eV": 4.81, "direct_absorption_at_589_nm_per_μm": 0, "efficiency_of_an_ideal_solar_cell_0.5_μm_thick_by_direct_absorption_percent": 0.0}, "ground_state": {"method": "r²SCAN", "program": "dft", "energy_above_hull_meV_per_atom": 110, "magnetic_order": "none"}, "notes_on_the_results": {"notes": ["Every transition is moved up by 1.30 eV, which makes the least direct gap 4.70 eV, as in HSE06. The band gap in HSE06 is 4.50 eV, and without phonons nothing is absorbed between the two.", "The transition across r²SCAN's least direct gap, at Γ, is weak: its Kane energy 2|p|²/m is 0.01 eV, as a mean over polarisations (0.00 across c and 0.03 along c). The first transition at that point whose mean Kane energy is 1 eV or more lies 1.06 eV higher.", "The polarisations' onsets lie close together: their spread, from where one reaches 1 per μm to where all do, is 0.01 eV.", "Up to 12 eV, the mean ε₂, smoothed by 0.1 eV, has peaks of 4.6 at 5.7 eV, 4.1 at 6.8 eV, 5.6 at 8.5 eV and 4.1 at 10.7 eV."]}, "run_times": {"this_property": ["HSE06 single point with band energies (12 atoms, 32 k-points, bands at 1 k-point): 13 s on 16 vCPUs (AMD EPYC).", "r²SCAN single point with independent-particle optics (12 atoms, 5×5×5 k-mesh, 99 bands, k·p interpolation between the k-points): 42 s on 4 vCPUs (AMD EPYC).", "r²SCAN single point with independent-particle optics (12 atoms, 5×5×5 k-mesh, 1 k-point for the optics, 29 empty bands): 14 s on 4 vCPUs (AMD EPYC).", "Together these used 7.2 vCPU-minutes."]}}